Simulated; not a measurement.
{"formula": "Ti2Al", "space_group": "Cmcm", "property": "orbital make-up of the electronic states", "method": {"name": "r²SCAN, with Löwdin's projections of the states", "program": "our DFT code", "known_error": "In our tests on 61 crystals, our DFT code and VASP agreed within 0.05 eV on a centre and 1 point on a share nine times in ten, but another choice of orbitals often changes a share by 10 to 60% of itself, and typically moves a centre by 0.1 eV, or by 0.3 for an early metal's d and 0.7 for a metal's p."}, "notes": ["Our DFT code projects the states on free atoms' orbitals, made orthogonal by Löwdin's method, and our own script averages over energy, so counts and shares are approximate.", "A shell's centre is the mean energy of the middle 80% of its filled states, over all its element's atoms, and its marks are the means around their 10% and 90% points. Its count includes its share of the bonds, so a formally empty shell has one too.", "Energies are from the Fermi level, and states are counted down to −17 eV. A shell may have gaps between its marks, so its centre is a mean and needn't be a level. Weight in a distant band can pull a mark far out, and the centre too.", "Densities of states are of both spins, and are converged to about 5%, except beside narrow peaks and in dips. Those at the Fermi level are averaged over about 0.1 eV, so beside a steep edge they take in its tail.", "The rest of the states lies in shells that aren't named, such as most elements' outer s, or in no orbital, as between the atoms. Most metals' empty p shells aren't projected on, so their neighbours' counts and shares take in part of that weight."], "caution": "The crystal's structure or ground state is in some doubt; see the notes after the results.", "values": {"filled_shells": {"Ti 3d": {"electrons_per_atom": 2.9, "centre_eV": -1.22, "lower_mark_eV": -3.2, "upper_mark_eV": -0.3}, "Al 3p": {"electrons_per_atom": 2.5, "centre_eV": -2.47, "lower_mark_eV": -5.2, "upper_mark_eV": -0.7}}, "states_at_the_fermi_level_per_eV_per_atom": 0.59, "mean_states_per_eV_per_atom_in_ranges_from_the_fermi_level": {"−1.5 to 0 eV": 1.12, "−0.3 to 0 eV": 0.73, "0 to 0.3 eV": 0.65, "0 to 1.5 eV": 0.89}, "shares_at_the_fermi_level_percent": {"Ti 3d": 84, "Al 3p": 8, "the rest": 8}, "states_at_the_fermi_level_per_eV_per_atom_of_its_element": {"Ti 3d": 0.75, "Al 3p": 0.15}}, "structure": {"cell": {"a": 2.998, "b": 14.356, "c": 4.648}, "sites": [["Ti", "4c", 0, 0.0634, 0.25], ["Ti", "4c", 0, 0.7295, 0.25], ["Al", "4c", 0, 0.3916, 0.25]], "relaxed_in": "r²SCAN", "starting_structure": "a calculated one from the Open Quantum Materials Database"}, "ground_state": {"method": "r²SCAN", "program": "our DFT code", "energy_above_hull_meV_per_atom": 18, "magnetic_order": "antiferromagnetic"}, "notes_on_the_results": {"notes": ["Within 1.5 eV of the Fermi level the density of states, per eV and atom and averaged over about 0.1 eV, is highest (1.60) at −0.60 eV. It stays above half of that from −1.48 to −0.18 eV. Within 1.5 eV of the Fermi level it is lowest (0.59) at +0.05 eV.", "The remaining notes are on the crystal's structure and ground state.", "Another structure of this formula, one built by analogy with a form of Ti₂Ga, in space group P6_3/mmc, lies 13 meV per atom below the crystal.", "DFT often gives a metal weak moments that the real one lacks, so this one's may not be real.", "In its magnetic order, a distortion strains the crystal by up to 0.3%, which is averaged out in the structure that is given."]}, "run_times": {"this_property": ["Our DFT code, r²SCAN single point with density of states (12 atoms, 240 k-points, 1,386-point k-mesh for the density of states, spin-polarised): 2.4 min on 16 vCPUs (Intel Xeon)."]}}